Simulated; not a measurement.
{"formula": "Na2LiVBr6", "space_group": "R3", "property": "effective masses", "method": {"name": "r²SCAN+U+rVV10 without spin–orbit coupling or phonons, as the bare bands' conductivity masses, averaged over each edge's carriers at 300 K", "program": "The DFT code and BoltzTraP2 26.3.1"}, "notes": ["A carrier's mass is the harmonic mean over directions.", "The distance to the next band is the least at one k-point, among the states within 0.1 eV of the edge.", "A density-of-states mass is that of one band with both spins which would hold as many carriers.", "The moments are held in their order, which a real crystal may have lost at 300 K. Another order, even of nearly the same energy, can halve or double a heavy mass.", "These masses can depend strongly on the U, and with the same U two codes differed by a quarter in one of our tests. Real carriers in such a crystal may hop as small polarons, which are left out.", "Coordinates of k are in the reciprocal axes of the conventional cell.", "The remaining notes are on the crystal's structure and ground state.", "In our tests on five chlorides and bromides, the gap in r²SCAN with a U was up to 1.5 eV too narrow.", "r²SCAN+U+rVV10 can choose the wrong magnetic order, or give one to a crystal that really has none."], "caution": "Some of these results are doubtful; see the notes after them.", "values": {"electron_mass_mₑ": 5.4, "electron_masses_by_direction_mₑ": {"in the ab plane": 5.3, "along c": 5.5}, "electron_density_of_states_mass_mₑ": 2.6, "effective_density_of_conduction_states_at_300_K_per_cm3": 1e+20, "conduction_bottom_at": "Γ", "distance_to_the_next_conduction_band_of_its_spin_eV": 1.34, "distance_to_the_conduction_bottom_of_the_other_spin_eV": 1.29, "hole_mass_mₑ": 5.0, "hole_masses_by_direction_mₑ": {"in the ab plane": 3.9, "along c": 11}, "hole_density_of_states_mass_mₑ": 7.5, "effective_density_of_valence_states_at_300_K_per_cm3": 5.1e+20, "valence_top_at": "near k = (0, 0.54, 0.43)", "distance_to_the_next_valence_band_of_its_spin_eV": 0.01, "distance_to_the_valence_top_of_the_other_spin_eV": 0.29}, "structure": {"cell": {"a": 7.023, "c": 18.125}, "sites": [["Na", "3a", 0, 0, 0], ["Na", "3a", 0, 0, 0.491], ["Li", "3a", 0, 0, 0.2061], ["V", "3a", 0, 0, 0.6954], ["Br", "9b", 0.0118, 0.3925, 0.4406], ["Br", "9b", 0.058, 0.705, 0.278]], "relaxed_in": "r²SCAN+U+rVV10 (U = 1 eV on V)", "starting_structure": "a calculated one from the Alexandria database"}, "ground_state": {"method": "r²SCAN+U+rVV10", "program": "dft", "energy_above_hull_meV_per_atom": 41, "magnetic_order": "ferromagnetic"}, "notes_on_the_results": {"notes": ["HSE06 puts the valence top at Γ, so the holes' masses may differ from these.", "The gap of these bands, 1.35 eV, is well under HSE06's, 2.62, but HSE06 can overstate the gaps of such compounds, so either may be the nearer.", "The remaining notes are on the crystal's structure and ground state.", "Started from a learned potential's guess instead, DFT relaxes the crystal into another form, with space group R3 and 27.30 Å³ per atom, which is 11 meV per atom lower, and which the energy above the hull doesn't count.", "The spins lie 7.0 Å or more apart and hardly couple, so they would be paramagnetic at all but the lowest temperatures."], "on_the_method": {"known_error": "We have no test on magnets or on bands as narrow as its electrons' and holes', whose masses depend strongly on the functional and the U, and whose real carriers often hop as small polarons."}}, "run_times": {"this_property": ["r²SCAN+U+rVV10 single point with band energies, 6 runs (10 atoms, 256 k-points, spin-polarised): from 17 s (bands at 266 k-points) to 2.5 min (bands at 320 k-points) on 16 vCPUs, summing to 5.1 min.", "BoltzTraP2, band interpolation and Boltzmann transport (10 atoms, 9 bands, 556 irreducible k-points): 6 s on 4 vCPUs (Intel Xeon).", "Together these used 83 vCPU-minutes."]}}